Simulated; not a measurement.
{"formula": "BiVO4", "space_group": "Pbcn", "property": "Bader charges", "method": {"name": "r²SCAN, with Bader's analysis of the density", "program": "our DFT code", "known_error": "In our tests on over 100 crystals, our DFT code's and VASP's mean charges of an element differed by 0.01 e in the median, and by about 0.3 e at most, in perchlorates, where our DFT code's match a calculation with all the electrons."}, "notes": ["Sites are numbered by element in the order of the structure's list, and are given only where an element's atoms differ by 0.05 e or more.", "A Bader charge is not an oxidation state: in a salt it's usually smaller, and in an alloy it also counts how the atoms share the space.", "Our own script averages the atoms' charges, and gives any maximum of the density on a bond between two like atoms of a non-metal or metalloid to those atoms.", "The values leave out spin–orbit coupling.", "The remaining notes are on the crystal's structure and ground state.", "A real form can lie above another if it is made at high pressure or temperature. DFT can also misrank two forms, as r²SCAN puts rutile above anatase, and hcp Co above bcc.", "With spin–orbit coupling a gap in r²SCAN is usually too narrow, so it needn't be nearer the real one than the gap without."], "values": {"mean_charges_e": {"Bi": 2.12, "V": 2.26, "O": -1.09}, "charges_of_unlike_sites_e": {"O1": -1.01, "O2": -1.18}, "mean_basin_volumes_Å3": {"Bi": 16.9, "V": 7.0, "O": 14.0}}, "structure": {"cell": {"a": 5.022, "b": 11.98, "c": 5.306}, "sites": [["Bi", "4c", 0, 0.1148, 0.25], ["V", "4c", 0, 0.3935, 0.25], ["O", "8d", 0.1468, 0.3076, 0.0437], ["O", "8d", 0.2443, 0.0343, 0.9154]], "relaxed_in": "r²SCAN", "starting_structure": "a measured one from the Crystallography Open Database"}, "ground_state": {"method": "r²SCAN", "program": "our DFT code", "energy_above_hull_meV_per_atom": 8, "magnetic_order": "none"}, "notes_on_the_results": {"notes": ["The remaining notes are on the crystal's structure and ground state.", "The crystal lies 8 meV per atom above another structure of this formula, one from the Materials Project in space group I4_1/a.", "Without spin–orbit coupling, a wide gap in r²SCAN of an oxide of Bi is typically within about 10% of the measured edge of absorption."]}, "run_times": {"this_property": ["Our DFT code, r²SCAN single point with Bader charges (24 atoms, 144 k-points): 13 s on 16 vCPUs (Intel Xeon)."]}}